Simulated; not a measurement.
{"formula": "PdAlO2", "space_group": "P6_3/mmc", "property": "band gap", "method": {"name": "HSE06, without phonons or spin–orbit coupling", "program": "dft", "known_error": "In our tests HSE06 closed several narrow gaps, of up to 0.3 eV, and an optical one of 0.75 eV. A zero can also be false where the real crystal has a lower symmetry."}, "notes": ["The calculation keeps the crystal's symmetry, so it could miss a gap that needs orbitals or charges to order, or atoms to pair."], "values": {"band_gap_eV": 0.0}, "structure": {"cell": {"a": 2.83, "c": 11.951}, "sites": [["Pd", "2c", "1/3", "2/3", 0.25], ["Al", "2a", 0, 0, 0], ["O", "4f", "1/3", "2/3", 0.0803]], "relaxed_in": "r²SCAN", "starting_structure": "a calculated one from the Alexandria database"}, "ground_state": {"method": "r²SCAN", "program": "dft", "energy_above_hull_meV_per_atom": 0, "band_gap_eV": 0.0, "magnetic_order": "none"}, "run_times": {"this_property": ["HSE06 single point with band energies (8 atoms, 300 k-points, bands at 10 k-points): 18 s on 16 vCPUs (Intel Xeon).", "HSE06 single point (8 atoms, 300 k-points): 8 s on 16 vCPUs (Intel Xeon).", "Together these used 6.9 vCPU-minutes."]}}